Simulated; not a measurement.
{"material": "HfO2 with In on 6.25% of the cation sites and compensating vacancies on 1.56% of the O sites, as a (001) film at 0% biaxial strain", "series": ["HfO2 with 2 X on cation sites and 1 anion vacancy, in a cell of 32 formula units, as a (001) film at 0% strain: the element X changes", "Fluorite oxides with 2 In on cation sites and 1 anion vacancy, in a cell of 32 formula units, as a (001) film at 0% strain: the host changes", "HfO2 with 2 In on cation sites and 1 anion vacancy, in a cell of 32 formula units, as a (001) film: the strain changes"], "method": "Plane-wave PAW DFT in our DFT code, with static nuclei, in a neutral periodic cell of 32 formula units, Hf30In2O63. Structures were searched with the learned potential PET-MAD, which also proposed the steps, and relaxed on r²SCAN+rVV10's forces at the k-point (¼, ¼, ¼). Values in r²SCAN, PBEsol and LDA are each relaxed again in that functional, on its own lattice, and HSE06's are single points on the r²SCAN+rVV10 structures. Energies, gaps and charges are taken on four k-points that include Γ, after a search for lower electronic states, which also tries spin in the main method, and in the others if the gap is narrow. A gap is between the last filled and the first empty level there, a defect's included. The smooth cutoff is centred at 570 eV, or 510 eV in HSE06. The film is a bulk cell with no surfaces, whose plane is held at this strain from the same composition's stress-free polar phase (positive is tensile). It can stretch and shear out of that plane. The polar phase's long axis is a, its polar and spacer layers alternate along b, and its polar axis is c. Space groups are those of the pure oxides. The starting state was tested for a plateau by relaxing its atoms further, towards 0.001 eV/Å, and then its cell if they moved, and any fall of over 0.5 meV per formula unit was kept. The reversed states and any minimum on a route weren't tested so. The cations are in one fixed quasi-random arrangement. Coordinations are Hoppe's effective ones, with their weighted bond lengths. The dopants' and vacancies' sites aren't searched again in the reversed state, so it can differ in energy. Uniform reversal is a climbing elastic band on which the rows of anions along c are held in step, as is the ions' net shift along a and b. The atoms are otherwise free. A barrier is its top over the starting state. That top wasn't tested for a second unstable direction, so a lower way may lie beside it. The polarisation is half the charge that a reversal moves along c, by Berry phases. Those phases, and the images' and the reversed state's energies, are at (¼, ¼, ¼). The steepest slope is the field along c at which the band's own path would run downhill throughout. Nothing is relaxed in a field, so it only estimates the intrinsic coercive field. Real films switch by nuclei and moving walls, at lower fields. The free path holds no atoms, and its barrier depends on the cell's size. It was searched with PET-MAD, on which its way between the saddles rests. The other methods have only the saddle that is highest in the main one.", "known_errors": ["The checks against measurements give mean differences, for r²SCAN+rVV10 unless another method is named. Our marks were set beforehand. A value's is in brackets, and changes between compositions or stresses have to be within 50% of their size, with 80% going the right way.", "The polarisation by the tetragonal route, against spontaneous ones inferred from Y-doped HfO2 films: 12% off on 3 values (mark 20%). This met our marks.", "That polarisation, against √3 times the remanent one of (111) HfO2 films with Ce, Y or Zr: 2.1 times as large on 5 values (mark 20%); the changes are 46% off; 2 of 2 go the right way. This missed our marks. A remanent value counts only the part of a film that is polar and switches.", "The steepest slope of a uniform reversal's energy against its polarisation, on the route where it's least, against the coercive fields along c of (111) HfO2 films with Ce, Y or Zr: 7.7 times as large on 5 values (mark 50%). This missed our marks. Films switch by nuclei and moving walls.", "Barriers have no measured values. Other dopants weren't checked, nor the effects of vacancies or strain.", "VASP's r²SCAN+rVV10 differs by 4% on 22 barriers (of 74 meV per formula unit on average).", "In undoped crystals, on 24 barriers (of 106 meV per formula unit on average), the differences from the RPA are 5% for r²SCAN+rVV10, 7% for r²SCAN, 5% for PBEsol, 9% for LDA and 12% for HSE06.", "The free path is searched twice, the second time harder, and the lower sound one is kept. ", "Our DFT code warns that the Berry phases' mesh is coarse, but 2×2×4 k-points changed 15 polarisations by 0.3% at most.", "Another quasi-random arrangement of the dopants changed 48 uniform barriers by 11% on average, and 37 meV per formula unit at most."], "doubts": ["Some of these results are doubtful; see the notes after them."], "starting_state": {"r²SCAN+rVV10": {"a_b_c_A": [5.232, 5.028, 5.062], "angles_deg": [90.2, 89.9, 90.0], "volume_per_cation_site_A3": 33.29, "by_element": {"In": {"coordination": 6.1, "bond_A": 2.179, "bader_charge_e": 2.01}, "Hf": {"coordination": 6.7, "bond_A": 2.129, "bader_charge_e": 2.73}, "O": {"coordination": 3.4, "bond_A": 2.131, "bader_charge_e": -1.36}}, "mean_anion_shifts_from_fluorite_A": {"tetragonal_along_a": 0.337, "polar_along_c": 0.268, "antipolar_along_c": 0.27}, "mean_stress_in_the_plane_GPa": 0.0}, "gap_eV": {"r²SCAN+rVV10": 3.94, "HSE06": 5.08}}, "uniform_reversal": {"by the tetragonal structure": {"motion": "The threefold oxygens go back through their fluorite sites, and the same layers end polar.", "barrier_meV_per_formula_unit": {"r²SCAN+rVV10": 68.4, "PBEsol": 64.4, "LDA": 63.3, "HSE06": 65.3}, "polarisation_uC_per_cm2": {"r²SCAN+rVV10": 50.1, "r²SCAN": 48.5, "PBEsol": 50.5, "LDA": 52.7}, "steepest_slope_as_a_field_there_and_back_MV_per_cm": {"r²SCAN+rVV10": [16.0, 16.2], "PBEsol": [15.4, 15.0], "LDA": [15.5, 15.5]}, "reversed_state's_energy_meV_per_formula_unit": {"r²SCAN+rVV10": -1.5, "r²SCAN": -1.2, "PBEsol": -0.8, "LDA": -0.8}, "no_field": "In r²SCAN the band takes another way, or is too irregular for one.", "r²SCAN+rVV10": {"band": "It began as a straight one by the undistorted tetragonal structure, since a band by way of the relaxed tetragonal minimum was higher.", "anions'_mean_travel_against_the_cations_A": 0.543, "effective_charge_of_an_anion_over_that_travel_e": -1.95, "images": {"charge_switched_uC_per_cm2": [0.0, 6.1, 12.5, 19.6, 27.7, 35.8, 50.1, 64.1, 73.0, 80.8, 87.7, 94.1, 100.2], "energy_meV_per_formula_unit": [0.0, 8.4, 28.2, 50.0, 64.3, 67.3, 66.0, 68.6, 63.9, 48.5, 26.5, 6.8, -1.5], "largest_force_left_eV_per_A": 0.03}}, "top": {"r²SCAN+rVV10": {"a_b_c_A": [5.232, 5.028, 5.062], "angles_deg": [89.8, 89.6, 90.0], "volume_per_cation_site_A3": 33.29, "by_element": {"In": {"coordination": 6.2, "bond_A": 2.206, "bader_charge_e": 2.01}, "Hf": {"coordination": 6.3, "bond_A": 2.125, "bader_charge_e": 2.73}, "O": {"coordination": 3.2, "bond_A": 2.129, "bader_charge_e": -1.36}}, "mean_anion_shifts_from_fluorite_A": {"tetragonal_along_a": 0.282, "polar_along_c": -0.073, "antipolar_along_c": -0.056}, "mean_stress_in_the_plane_GPa": 0.2}, "gap_eV": {"r²SCAN+rVV10": 4.06, "HSE06": 5.13}}}, "with the layers changing roles": {"motion": "The spacer layers turn polar as the polar ones turn into spacers. Halfway is the Pbcn structure, or the tetragonal one where the antipolar shift vanishes.", "barrier_meV_per_formula_unit": {"r²SCAN+rVV10": 69.3, "PBEsol": 65.3, "LDA": 65.0, "HSE06": 66.1}, "polarisation_uC_per_cm2": {"r²SCAN+rVV10": 50.3, "r²SCAN": 48.6, "PBEsol": 50.7, "LDA": 53.0}, "steepest_slope_as_a_field_there_and_back_MV_per_cm": {"r²SCAN+rVV10": [15.6, 14.9], "PBEsol": [15.4, 14.0], "LDA": [15.0, 14.2]}, "reversed_state's_energy_meV_per_formula_unit": {"r²SCAN+rVV10": 7.8, "r²SCAN": 7.6, "PBEsol": 8.8, "LDA": 9.8}, "no_field": "In r²SCAN the band takes another way, or is too irregular for one.", "antipolar_shift_near_halfway_A": {"r²SCAN+rVV10": 0.02, "r²SCAN": 0.17, "PBEsol": 0.02, "LDA": 0.02}, "r²SCAN+rVV10": {"anions'_mean_travel_against_the_cations_A": 0.546, "effective_charge_of_an_anion_over_that_travel_e": -1.94, "images": {"charge_switched_uC_per_cm2": [0.0, 6.2, 11.2, 15.6, 20.0, 24.5, 29.3, 34.8, 54.2, 67.4, 82.5, 92.8, 100.6], "energy_meV_per_formula_unit": [0.0, 8.6, 23.6, 37.6, 50.0, 59.2, 64.6, 66.3, 65.4, 69.4, 51.8, 21.3, 7.8], "largest_force_left_eV_per_A": 0.03}}, "top": {"r²SCAN+rVV10": {"a_b_c_A": [5.232, 5.028, 5.063], "angles_deg": [89.6, 90.7, 90.0], "volume_per_cation_site_A3": 33.3, "by_element": {"In": {"coordination": 6.2, "bond_A": 2.195, "bader_charge_e": 2.01}, "Hf": {"coordination": 6.3, "bond_A": 2.123, "bader_charge_e": 2.73}, "O": {"coordination": 3.2, "bond_A": 2.127, "bader_charge_e": -1.36}}, "mean_anion_shifts_from_fluorite_A": {"tetragonal_along_a": 0.286, "polar_along_c": -0.091, "antipolar_along_c": 0.074}, "mean_stress_in_the_plane_GPa": -0.1}, "gap_eV": {"r²SCAN+rVV10": 4.16, "HSE06": 5.24}}}, "across the cation planes": {"motion": "The threefold oxygens go on through a plane of cations, by the Pbcm structure. That moves charge the opposite way to the other two routes.", "barrier_meV_per_formula_unit": {"r²SCAN+rVV10": 181.1, "r²SCAN": 191.1, "PBEsol": 178.8, "LDA": 177.7, "HSE06": 205.6}, "polarisation_uC_per_cm2": {"r²SCAN+rVV10": 68.3, "r²SCAN": 69.3, "PBEsol": 67.9, "LDA": 67.8}, "steepest_slope_as_a_field_there_and_back_MV_per_cm": {"r²SCAN+rVV10": [20.6, 18.2], "r²SCAN": [21.3, 19.0], "PBEsol": [20.8, 18.5], "LDA": [21.7, 19.6]}, "reversed_state's_energy_meV_per_formula_unit": {"r²SCAN+rVV10": 11.8, "r²SCAN": 11.6, "PBEsol": 11.5, "LDA": 12.4}, "r²SCAN+rVV10": {"anions'_mean_travel_against_the_cations_A": 0.707, "effective_charge_of_an_anion_over_that_travel_e": -2.04, "images": {"charge_switched_uC_per_cm2": [0.0, 7.2, 17.6, 31.5, 48.9, 68.5, 87.1, 104.1, 118.6, 129.3, 136.6], "energy_meV_per_formula_unit": [0.0, 10.4, 49.5, 106.2, 159.0, 181.2, 160.5, 109.6, 55.5, 21.2, 11.8], "largest_force_left_eV_per_A": 0.05}}, "top": {"r²SCAN+rVV10": {"a_b_c_A": [5.232, 5.028, 4.977], "angles_deg": [89.3, 89.8, 90.0], "volume_per_cation_site_A3": 32.73, "by_element": {"In": {"coordination": 5.9, "bond_A": 2.162, "bader_charge_e": 2.01}, "Hf": {"coordination": 6.2, "bond_A": 2.114, "bader_charge_e": 2.72}, "O": {"coordination": 3.1, "bond_A": 2.105, "bader_charge_e": -1.36}}, "mean_anion_shifts_from_fluorite_A": {"tetragonal_along_a": 0.347, "polar_along_c": 0.611, "antipolar_along_c": 0.61}, "mean_stress_in_the_plane_GPa": 0.5}, "gap_eV": {"r²SCAN+rVV10": 3.95, "HSE06": 5.0}}}}, "easiest_uniform_route": {"r²SCAN+rVV10": "by the tetragonal structure or with the layers changing roles (within 2 meV)", "PBEsol": "by the tetragonal structure or with the layers changing roles (within 2 meV)", "LDA": "by the tetragonal structure or with the layers changing roles (within 2 meV)", "HSE06": "by the tetragonal structure or with the layers changing roles (within 2 meV)"}, "lowest_free_path_found": {"search": "PET-MAD relaxed 14 paths, towards 3 reversed states. The one that was kept, by its r²SCAN+rVV10 top, began as the route across the cation planes, taken by single rows of oxygen. It has 8 high summits in PET-MAD, of which r²SCAN+rVV10 refined 1.", "barrier_meV_per_formula_unit": {"r²SCAN+rVV10": 39.8, "r²SCAN": 39.1, "PBEsol": 36.2, "LDA": 38.7, "HSE06": 40.6}, "PET-MAD": {"deepest_well_on_the_way_under_both_polar_states_meV_per_formula_unit": 50}, "r²SCAN+rVV10": {"barrier_eV_per_cell": 1.27, "barrier_over_the_lowest_uniform_one": 0.58, "rows_of_oxygen_at_the_top": {"under a fifth of the way": 0, "on their way": 3, "over four fifths of the way": 5}}, "top": {"r²SCAN+rVV10": {"a_b_c_A": [5.232, 5.028, 5.082], "angles_deg": [87.2, 90.2, 90.0], "volume_per_cation_site_A3": 33.39, "by_element": {"In": {"coordination": 6.2, "bond_A": 2.173, "bader_charge_e": 2.02}, "Hf": {"coordination": 6.6, "bond_A": 2.126, "bader_charge_e": 2.72}, "O": {"coordination": 3.4, "bond_A": 2.126, "bader_charge_e": -1.36}}, "mean_anion_shifts_from_fluorite_A": {"tetragonal_along_a": 0.284, "polar_along_c": 0.863, "antipolar_along_c": 0.858}, "mean_stress_in_the_plane_GPa": 0.3}, "gap_eV": {"r²SCAN+rVV10": 4.1, "HSE06": 5.27}}}, "changes": {"from": "HfO2 with In on 6.25% of the cation sites and compensating vacancies on 1.56% of the O sites, stress-free", "the barrier to uniform reversal by the tetragonal structure, in meV per formula unit": {"r²SCAN+rVV10": 2.9, "PBEsol": 2.9, "LDA": 4.3, "HSE06": 2.5, "methods_agree_on_the_sign": "yes among these, but there is no value in r²SCAN"}, "the barrier to uniform reversal with the layers changing roles, in meV per formula unit": "Not compared, as the two cases' bands pass by different structures halfway.", "the barrier to uniform reversal across the cation planes, in meV per formula unit": {"r²SCAN+rVV10": 0.8, "r²SCAN": 0.9, "PBEsol": 0.1, "LDA": -0.8, "HSE06": -0.3, "methods_agree_on_the_sign": "too close to tell"}, "the barrier on the lowest free path found, in meV per formula unit": {"r²SCAN+rVV10": -18.5, "r²SCAN": -18.0, "PBEsol": -17.5, "LDA": -14.4, "HSE06": -12.9, "methods_agree_on_the_sign": "yes", "note": "The two paths lead to different reversed states, by different routes, which the methods can rank differently."}, "the polarisation that reverses by the tetragonal structure, in μC/cm²": {"r²SCAN+rVV10": 0.1, "r²SCAN": 0.0, "PBEsol": 0.0, "LDA": 0.0, "methods_agree_on_the_sign": "too close to tell"}, "the polarisation that reverses across the cation planes, in μC/cm²": {"r²SCAN+rVV10": -0.1, "r²SCAN": 0.0, "PBEsol": -0.1, "LDA": 0.0, "methods_agree_on_the_sign": "too close to tell"}}, "r²SCAN+rVV10_structure_at_the_top_by_the_tetragonal_structure": {"cell_A": [[10.464, 0.0, 0.0], [0.0, 10.056, 0.0], [0.079, 0.03, 10.123]], "fractional_positions": {"In": "0.9924 0.0062 0.0132; 0.2472 0.5094 0.2675", "Hf": "0.9929 0.0063 0.5239; 0.0006 0.2477 0.2709; 0.0055 0.2501 0.7736; 0.9980 0.5008 0.0179; 0.9969 0.4981 0.5231; 0.9905 0.7375 0.2810; 0.0064 0.7485 0.7730; 0.2590 0.0098 0.2773; 0.2502 0.0034 0.7719; 0.2464 0.2484 0.0220; 0.2460 0.2547 0.5171; 0.2530 0.4999 0.7668; 0.2617 0.7452 0.0111; 0.2457 0.7514 0.5124; 0.4908 0.9996 0.0243; 0.4945 0.9993 0.5259; 0.5083 0.2448 0.2786; 0.5057 0.2448 0.7719; 0.4941 0.4964 0.0225; 0.4940 0.4972 0.5217; 0.5087 0.7419 0.2775; 0.5073 0.7413 0.7725; 0.7577 0.0001 0.2735; 0.7528 0.0015 0.7756; 0.7426 0.2441 0.0258; 0.7472 0.2494 0.5260; 0.7542 0.4971 0.2706; 0.7558 0.5022 0.7769; 0.7459 0.7490 0.0226; 0.7470 0.7498 0.5259", "O": "0.1460 0.1119 0.1468; 0.1032 0.1215 0.3969; 0.1504 0.1253 0.6459; 0.1052 0.1273 0.8932; 0.0913 0.3674 0.1333; 0.1488 0.3700 0.3882; 0.0972 0.3739 0.6405; 0.1573 0.3703 0.8872; 0.1387 0.6617 0.1448; 0.0973 0.6238 0.4016; 0.1541 0.6258 0.6432; 0.1070 0.6198 0.8914; 0.1530 0.8634 0.3619; 0.0925 0.8723 0.6351; 0.1506 0.8725 0.9006; 0.3985 0.1363 0.1455; 0.3561 0.1302 0.3993; 0.3997 0.1263 0.6484; 0.3504 0.1232 0.8969; 0.3399 0.3932 0.1256; 0.4069 0.3745 0.3898; 0.3449 0.3807 0.6343; 0.4073 0.3755 0.8840; 0.4052 0.6422 0.1368; 0.3562 0.6305 0.3966; 0.4022 0.6272 0.6462; 0.3575 0.6198 0.8921; 0.3271 0.8939 0.1288; 0.4061 0.8820 0.3847; 0.3390 0.8823 0.6340; 0.4043 0.8722 0.8882; 0.6467 0.1149 0.1464; 0.6040 0.1105 0.3952; 0.6493 0.1185 0.6457; 0.5987 0.1159 0.8967; 0.5929 0.3652 0.1368; 0.6577 0.3586 0.3827; 0.5946 0.3646 0.6338; 0.6577 0.3645 0.8852; 0.6515 0.6192 0.1455; 0.6041 0.6106 0.3944; 0.6521 0.6191 0.6467; 0.6058 0.6169 0.8956; 0.5935 0.8664 0.1356; 0.6592 0.8583 0.3816; 0.5920 0.8639 0.6347; 0.6546 0.8651 0.8864; 0.8921 0.1256 0.1487; 0.8512 0.1299 0.3961; 0.9004 0.1367 0.6432; 0.8477 0.1383 0.8891; 0.8430 0.3742 0.1359; 0.9041 0.3829 0.3859; 0.8435 0.3870 0.6343; 0.9086 0.3891 0.8817; 0.8982 0.6140 0.1516; 0.8509 0.6311 0.3951; 0.9022 0.6339 0.6464; 0.8550 0.6317 0.8995; 0.8637 0.8675 0.1403; 0.9062 0.8852 0.3875; 0.8395 0.8906 0.6298; 0.9002 0.8838 0.8764"}}, "notes_on_the_results": {"doubts": ["In r²SCAN the band by the tetragonal structure settled on another way than in r²SCAN+rVV10, so its top (67.6 meV per formula unit) isn't counted as this route's barrier.", "In r²SCAN the band with the layers changing roles settled on another way than in r²SCAN+rVV10, so its top (66.5 meV per formula unit) isn't counted as this route's barrier.", "In PET-MAD the free path passes through a structure 50 meV per formula unit below both polar states. The barrier that is given counts from the start, and the climb out of that structure is larger."]}, "run_times": ["tighter r²SCAN+rVV10 relaxations of the phases in our DFT code, 7 runs (95 atoms): 61 to 136 s each on 8 vCPUs (AMD EPYC 9755, Intel Xeon).", "one route's r²SCAN+rVV10 relaxations and elastic bands in our DFT code, with starts and steps from PET-MAD, 4 runs (95 atoms): 694 to 1,109 s each on 8 vCPUs (AMD EPYC 9755, Intel Xeon 6975P-C).", "a search for paths with PET-MAD, and its r²SCAN+rVV10 saddles in our DFT code, 2 runs (95 atoms): 1,524 to 1,901 s each on 16 vCPUs (AMD EPYC 9755).", "r²SCAN+rVV10 single points in our DFT code, with a search for lower electronic states and Bader charges (95 atoms): 2,164 s on 8 vCPUs (AMD EPYC 9755).", "the phases, bands and saddle relaxed again in r²SCAN, in our DFT code, with steps from PET-MAD (95 atoms): 5,559 s on 8 vCPUs (AMD EPYC 9755).", "tighter r²SCAN relaxations of the phases in our DFT code (95 atoms): 513 s on 8 vCPUs (AMD EPYC 9755).", "r²SCAN single points in our DFT code, with a search for lower electronic states (95 atoms): 1,120 s on 8 vCPUs (AMD EPYC 9755).", "the phases, bands and saddle relaxed again in PBEsol, in our DFT code, with steps from PET-MAD (95 atoms): 2,066 s on 8 vCPUs (AMD EPYC 9755).", "tighter PBEsol relaxations of the phases in our DFT code (95 atoms): 300 s on 8 vCPUs (AMD EPYC 9755).", "PBEsol single points in our DFT code, with a search for lower electronic states (95 atoms): 317 s on 8 vCPUs (AMD EPYC 9755).", "the phases, bands and saddle relaxed again in LDA, in our DFT code, with steps from PET-MAD (95 atoms): 1,911 s on 8 vCPUs (AMD EPYC 9755).", "tighter LDA relaxations of the phases in our DFT code (95 atoms): 223 s on 8 vCPUs (AMD EPYC 9755).", "LDA single points in our DFT code, with a search for lower electronic states (95 atoms): 240 s on 8 vCPUs (AMD EPYC 9755).", "HSE06 single points in our DFT code, with a search for lower electronic states (95 atoms): 100 s on one H100.", "r²SCAN+rVV10 single points in our DFT code, with a search for lower electronic states and Berry phases (95 atoms): 2,681 s on 8 vCPUs (AMD EPYC 9755).", "r²SCAN single points in our DFT code, with a search for lower electronic states and Berry phases (95 atoms): 3,331 s on 8 vCPUs (AMD EPYC 9755).", "PBEsol single points in our DFT code, with a search for lower electronic states and Berry phases (95 atoms): 941 s on 8 vCPUs (AMD EPYC 9755).", "LDA single points in our DFT code, with a search for lower electronic states and Berry phases (95 atoms): 769 s on 8 vCPUs (AMD EPYC 9755)."]}